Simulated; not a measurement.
{"material": "Hf(0001) on B-ended ZrB₂(0001) (aluminium diboride structure)", "family": "metal films on borides", "design": {"metal": "Hf(0001)", "substrate": "ZrB2(0001):B"}, "interface": "Hf(0001) on B-ended ZrB₂(0001) (aluminium diboride structure)", "metal_structure": "hcp", "model": "A clean film on a clean face, at 0 K. It is strained to a common cell with at least six of its atoms to a layer, and never to a smaller one or a multiple of that, even where the two lattices match, so it usually meets the face at many different sites. The work of adhesion is the work to part them, or twice the metal's surface energy if that is less. The contact angle follows from it by the Young–Dupré equation.", "method": "r²SCAN+rVV10 with PAW at 450 eV, in the DFT code. The learned potential PET-MAD searched for the face's reconstruction and the film's placing, and DFT relaxed the lowest that it found, with the ceramic's lower half held and the film's outer layers rigid. There is no dipole correction. Each material's crystal and surface energy, and an insulator's band edges, were calculated once beforehand, and aren't among this design's timed runs.", "check_against_measurements": {"summary": "The work of adhesion was compared with published wetting, mostly read at second hand (Samsonov 1973, Passerone 2006 and 2007, and others). Nearly all is of liquid drops, whose works were divided by 0.78, the median ratio of the liquids' measured tensions to the calculated surface energies. On 18 pairs, changes were 1.21 J/m² off, against 1.36 for predicting none. All 18 were calculated to wet fully, though 13 were measured at over 90°, perhaps on oxidised faces. Each value is then twice the metal's surface energy, whatever the substrate. With one disputed pair, Cu on TiB₂, the method is no better than predicting no change. The height is unchecked. Those pairs are all on TiB₂, ZrB₂ and HfB₂, so the other borides are unchecked, as are films of Sb, Bi and compounds.", "properties": {"work of adhesion": {"bar": "missed, with an error in a change of 1.21 J/m² where at most 0.45 was allowed, and 55% of signs right where 80% were needed", "least_change_taken_as_resolved": "1.3 J/m²"}}}, "caution": "Some of these results are doubtful; see the notes after them.", "work_of_adhesion_J_per_m2": 4.33, "work_to_part_J_per_m2": 8.25, "work_to_part_before_sides_relax_J_per_m2": 9.28, "work_to_part_by_PET_MAD_J_per_m2": 7.35, "given_back_as_sides_relax_J_per_m2": {"film": 0.85, "ceramic": 0.18}, "contact_angle_degrees": 0, "metal_surface_energy_J_per_m2": 2.17, "ceramic_surface_energy_mean_of_both_faces_J_per_m2": 4.35, "first_layer_above_highest_ceramic_atom_angstrom": 1.67, "first_layer_to_nearest_ceramic_atom": {"Hf–B": {"least_angstrom": 2.44, "mean_angstrom": 2.46, "film_atoms": 7, "film_atoms_near_the_least": 7, "near_means_within_angstrom": 0.35}, "Hf–Zr": {"least_angstrom": 3.4, "mean_angstrom": 3.45, "film_atoms": 7, "film_atoms_near_the_least": 7, "near_means_within_angstrom": 0.35}}, "in_the_top_angstrom_of_a_cell_of_the_bare_face": "2 B", "area_angstrom2": 60.7, "film_principal_strains": [-0.0069, -0.0069], "angle_as_laid_between_film_shortest_in_plane_bond_and_face_shortest_repeat_degrees": 21.8, "k_mesh": [4, 4, 1], "structure_relaxed_by_PET_MAD": {"cell_angstrom": [[-7.91, 2.74, 0.0], [-6.328, -5.48, 0.0], [0.0, 0.0, 29.298]], "elements": ["B", "B", "B", "B", "B", "B", "B", "B", "B", "B", "B", "B", "B", "B", "Zr", "Zr", "Zr", "Zr", "Zr", "Zr", "Zr", "B", "B", "B", "B", "B", "B", "B", "B", "B", "B", "B", "B", "B", "B", "Zr", "Zr", "Zr", "Zr", "Zr", "Zr", "Zr", "B", "B", "B", "B", "B", "B", "B", "B", "B", "B", "B", "B", "B", "B", "Zr", "Zr", "Zr", "Zr", "Zr", "Zr", "Zr", "Hf", "Hf", "Hf", "Hf", "Hf", "Hf", "Hf", "Hf", "Hf", "Hf", "Hf", "Hf", "Hf", "Hf", "Hf", "Hf", "Hf", "Hf", "Hf", "Hf", "Hf", "Hf", "Hf", "Hf", "Hf", "Hf", "Hf", "Hf"], "positions_angstrom": [[-4.736, 0.92, 14.303], [-9.486, -1.825, 14.303], [-7.9, -4.567, 14.313], [-6.33, -1.814, 14.307], [-12.657, -1.826, 14.311], [-3.167, -1.831, 14.306], [-7.912, 0.919, 14.313], [-9.482, -3.652, 14.308], [-7.908, -0.908, 14.312], [-6.333, -3.655, 14.308], [-4.746, -0.907, 14.304], [-11.078, -0.909, 14.309], [-1.576, -0.92, 14.312], [-6.323, 1.837, 14.304], [-11.072, -2.736, 12.522], [-9.49, 0.002, 12.524], [-7.908, -2.738, 12.523], [-6.327, 0.005, 12.525], [-4.746, -2.738, 12.526], [-3.16, 0.002, 12.529], [-7.909, 2.742, 12.523], [-4.744, 0.915, 10.74], [-9.49, -1.825, 10.739], [-7.909, -4.565, 10.739], [-6.326, -1.824, 10.74], [-12.654, -1.825, 10.739], [-3.163, -1.825, 10.74], [-7.909, 0.915, 10.739], [-9.49, -3.653, 10.74], [-7.909, -0.912, 10.739], [-6.327, -3.652, 10.74], [-4.744, -0.912, 10.74], [-11.073, -0.912, 10.74], [-1.581, -0.913, 10.74], [-6.326, 1.828, 10.74], [-11.074, -2.74, 8.962], [-9.492, 0.0, 8.962], [-7.91, -2.74, 8.962], [-6.328, 0.0, 8.962], [-4.746, -2.74, 8.962], [-3.164, 0.0, 8.962], [0.0, 0.0, 8.962], [-4.746, 0.914, 7.189], [-9.492, -1.826, 7.189], [-7.91, -4.566, 7.189], [-6.328, -1.826, 7.189], [-12.655, -1.826, 7.189], [-3.164, -1.826, 7.189], [-7.91, 0.914, 7.189], [-9.493, -3.654, 7.189], [-7.911, -0.914, 7.189], [-6.329, -3.654, 7.189], [-4.747, -0.914, 7.189], [-11.074, -0.914, 7.189], [-1.583, -0.914, 7.189], [-6.329, 1.826, 7.189], [-11.074, -2.74, 5.5], [-9.492, 0.0, 5.5], [-7.91, -2.74, 5.5], [-6.328, -0.0, 5.5], [-4.746, -2.74, 5.5], [-3.164, 0.0, 5.5], [-0.0, 0.0, 5.5], [-20.556, -2.681, 15.998], [-15.808, 0.006, 16.025], [-12.705, 0.006, 15.996], [-17.378, -2.755, 15.978], [-14.228, -2.752, 16.053], [-18.953, 0.018, 16.003], [-23.745, -2.775, 16.028], [-20.693, -3.741, 18.775], [-17.785, -2.418, 18.856], [-14.795, -1.261, 18.721], [-11.735, -0.118, 18.787], [-15.214, -4.349, 18.755], [-20.272, -0.536, 18.694], [-17.293, 0.698, 18.682], [-19.539, -2.193, 21.284], [-16.601, -1.019, 21.284], [-13.663, 0.156, 21.284], [-17.053, -4.15, 21.284], [-14.115, -2.976, 21.284], [-19.087, 0.939, 21.284], [-22.477, -3.367, 21.284], [-20.668, -3.628, 23.798], [-17.731, -2.454, 23.798], [-14.793, -1.28, 23.798], [-11.855, -0.105, 23.798], [-15.245, -4.411, 23.798], [-20.216, -0.497, 23.798], [-17.279, 0.678, 23.798]]}, "structure_relaxed_by_DFT": {"cell_angstrom": [[-7.91, 2.74, 0.0], [-6.328, -5.48, 0.0], [0.0, 0.0, 29.298]], "elements": ["B", "B", "B", "B", "B", "B", "B", "B", "B", "B", "B", "B", "B", "B", "Zr", "Zr", "Zr", "Zr", "Zr", "Zr", "Zr", "B", "B", "B", "B", "B", "B", "B", "B", "B", "B", "B", "B", "B", "B", "Zr", "Zr", "Zr", "Zr", "Zr", "Zr", "Zr", "B", "B", "B", "B", "B", "B", "B", "B", "B", "B", "B", "B", "B", "B", "Zr", "Zr", "Zr", "Zr", "Zr", "Zr", "Zr", "Hf", "Hf", "Hf", "Hf", "Hf", "Hf", "Hf", "Hf", "Hf", "Hf", "Hf", "Hf", "Hf", "Hf", "Hf", "Hf", "Hf", "Hf", "Hf", "Hf", "Hf", "Hf", "Hf", "Hf", "Hf", "Hf", "Hf", "Hf"], "positions_angstrom": [[-4.747, 0.92, 14.298], [-9.493, -1.825, 14.291], [-7.908, -4.57, 14.302], [-6.336, -1.819, 14.3], [-12.664, -1.826, 14.306], [-3.173, -1.83, 14.301], [-7.916, 0.915, 14.306], [-9.491, -3.651, 14.299], [-7.914, -0.909, 14.307], [-6.334, -3.656, 14.299], [-4.753, -0.91, 14.298], [-11.084, -0.912, 14.3], [-1.583, -0.919, 14.302], [-6.331, 1.834, 14.294], [-11.076, -2.738, 12.515], [-9.496, 0.0, 12.518], [-7.912, -2.74, 12.515], [-6.332, 0.004, 12.52], [-4.752, -2.739, 12.522], [-3.165, -0.001, 12.526], [-7.913, 2.74, 12.514], [-4.747, 0.914, 10.742], [-9.493, -1.826, 10.742], [-7.911, -4.566, 10.742], [-6.329, -1.825, 10.742], [-12.657, -1.826, 10.742], [-3.166, -1.826, 10.742], [-7.912, 0.914, 10.742], [-9.494, -3.653, 10.742], [-7.911, -0.913, 10.742], [-6.33, -3.653, 10.741], [-4.748, -0.913, 10.742], [-11.076, -0.912, 10.742], [-1.584, -0.914, 10.741], [-6.329, 1.827, 10.741], [-11.074, -2.74, 8.962], [-9.492, 0.0, 8.962], [-7.91, -2.74, 8.962], [-6.328, 0.0, 8.962], [-4.746, -2.74, 8.962], [-3.164, 0.0, 8.962], [0.0, 0.0, 8.962], [-4.746, 0.914, 7.189], [-9.492, -1.826, 7.189], [-7.91, -4.566, 7.189], [-6.328, -1.826, 7.189], [-12.655, -1.826, 7.189], [-3.164, -1.826, 7.189], [-7.91, 0.914, 7.189], [-9.493, -3.654, 7.189], [-7.911, -0.914, 7.189], [-6.329, -3.654, 7.189], [-4.747, -0.914, 7.189], [-11.074, -0.914, 7.189], [-1.583, -0.914, 7.189], [-6.329, 1.826, 7.189], [-11.074, -2.74, 5.5], [-9.492, 0.0, 5.5], [-7.91, -2.74, 5.5], [-6.328, 0.0, 5.5], [-4.746, -2.74, 5.5], [-3.164, 0.0, 5.5], [-0.0, 0.0, 5.5], [-20.564, -2.699, 15.965], [-15.822, 0.001, 15.984], [-12.7, 0.005, 15.96], [-17.393, -2.747, 15.93], [-14.236, -2.752, 16.011], [-18.968, 0.016, 15.973], [-23.749, -2.767, 15.987], [-20.675, -3.725, 18.742], [-17.757, -2.428, 18.784], [-14.759, -1.266, 18.689], [-11.764, -0.137, 18.743], [-15.217, -4.367, 18.73], [-20.274, -0.553, 18.653], [-17.283, 0.702, 18.664], [-19.532, -2.204, 21.212], [-16.594, -1.03, 21.212], [-13.656, 0.145, 21.212], [-17.046, -4.161, 21.212], [-14.108, -2.987, 21.212], [-19.08, 0.928, 21.212], [-22.47, -3.378, 21.212], [-20.662, -3.639, 23.726], [-17.724, -2.465, 23.726], [-14.786, -1.29, 23.726], [-11.848, -0.116, 23.726], [-15.238, -4.422, 23.726], [-20.21, -0.508, 23.726], [-17.272, 0.667, 23.726]]}, "work_of_adhesion_is_capped": "The calculated work to part is larger than the metal's own work of cohesion, so the work of adhesion is the latter. The work to part is the interface's, and a margin of under about 0.1 J/m² doesn't settle which would break first.", "notes_on_the_results": {"warnings": ["The first layer's atoms have moved sideways against one another by 1.1 Å in rms, so that layer has turned or rearranged under the rest of the film, and the results are for that structure. In PET-MAD this placing takes 7.35 J/m² to part, against a median of 7.35 for all 16.", "Relaxed from where they part, the two sides would give 8.91 J/m². The work to part is less, since a side lies lower when it's relaxed as it was first made."]}, "run_times": ["search of a film's placings with PET-MAD (91 atoms): 89 s on 16 vCPUs (AMD EPYC).", "r²SCAN+rVV10 relaxation of a slab, 5 runs (28 to 91 atoms): 42 to 363 s each on 16 vCPUs (AMD EPYC, Intel Xeon)."]}